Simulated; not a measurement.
{"formula": "C6H13O3P", "space_group": "P2_1/m", "property": "electric field gradients and quadrupole couplings", "method": {"name": "r²SCAN+rVV10", "program": "dft", "known_error": "In our tests on 74 crystals, 83 quadrupole couplings of various elements lay typically 10% from the measured ones, and within 25% four times in five, though small ones can be far off."}, "notes": ["The gradients are for atoms at rest. Vzz is the tensor's principal value of largest size. A coupling is the size of eQVzz/h, for the isotope's tabulated quadrupole moment Q (Stone, IAEA, INDC(NDS)-0833, 2021). A site's number counts its element's sites in the structure's order.", "Our tests had no ²H. Where water or a CH₃, NH₃ or NH₄ group turns, a measured coupling is an average, and can be far smaller.", "The remaining notes are on the crystal's structure and ground state.", "In a crystal of molecules, the gap in r²SCAN+rVV10 was typically 35 to 45% narrower than by G₀W₀ in our tests."], "caution": "Some of these results are doubtful; see the notes after them.", "structure": {"cell": {"a": 6.382, "b": 6.78, "c": 8.949, "beta": 104.03}, "sites": [["C", "2e", 0.2182, 0.25, 0.165], ["C", "2e", 0.2643, 0.25, 0.5008], ["C", "4f", 0.1979, 0.0647, 0.4041], ["C", "4f", 0.2884, 0.0632, 0.2611], ["H", "2e", 0.0415, 0.25, 0.1242], ["H", "2e", 0.1929, 0.25, 0.6002], ["H", "2e", 0.4401, 0.25, 0.5469], ["H", "4f", 0.0215, 0.0567, 0.3673], ["H", "4f", 0.2335, 0.5686, 0.1922], ["H", "4f", 0.2508, 0.5678, 0.4729], ["H", "4f", 0.3045, 0.5574, 0.9201], ["H", "4f", 0.4654, 0.0574, 0.2953], ["P", "2e", 0.3188, 0.25, -0.005], ["O", "2e", 0.564, 0.25, 0.0366], ["O", "4f", 0.2218, 0.0702, 0.8931]], "relaxed_in": "r²SCAN+rVV10", "starting_structure": "a measured one from the Crystallography Open Database"}, "values": {"sites": {"C1": {"Vzz_1e21_V_per_m2": 0.29, "asymmetry": 0.47}, "C2": {"Vzz_1e21_V_per_m2": -0.5, "asymmetry": 0.29}, "C3": {"Vzz_1e21_V_per_m2": 0.46, "asymmetry": 0.99}, "C4": {"Vzz_1e21_V_per_m2": 0.89, "asymmetry": 0.53}, "H1": {"Vzz_1e21_V_per_m2": 2.69, "asymmetry": 0.01, "isotope": "2H", "quadrupole_coupling_size_MHz": 0.186, "highest_NQR_line_MHz": 0.14}, "H2": {"Vzz_1e21_V_per_m2": 2.73, "asymmetry": 0.02, "isotope": "2H", "quadrupole_coupling_size_MHz": 0.188, "highest_NQR_line_MHz": 0.142}, "H3": {"Vzz_1e21_V_per_m2": 2.73, "asymmetry": 0.02, "isotope": "2H", "quadrupole_coupling_size_MHz": 0.188, "highest_NQR_line_MHz": 0.142}, "H4": {"Vzz_1e21_V_per_m2": 2.72, "asymmetry": 0.01, "isotope": "2H", "quadrupole_coupling_size_MHz": 0.188, "highest_NQR_line_MHz": 0.141}, "H5": {"Vzz_1e21_V_per_m2": 2.75, "asymmetry": 0.04, "isotope": "2H", "quadrupole_coupling_size_MHz": 0.19, "highest_NQR_line_MHz": 0.144}, "H6": {"Vzz_1e21_V_per_m2": 2.77, "asymmetry": 0.02, "isotope": "2H", "quadrupole_coupling_size_MHz": 0.191, "highest_NQR_line_MHz": 0.145}, "H7": {"Vzz_1e21_V_per_m2": 2.41, "asymmetry": 0.14, "isotope": "2H", "quadrupole_coupling_size_MHz": 0.166, "highest_NQR_line_MHz": 0.13}, "H8": {"Vzz_1e21_V_per_m2": 2.69, "asymmetry": 0.03, "isotope": "2H", "quadrupole_coupling_size_MHz": 0.186, "highest_NQR_line_MHz": 0.141}, "P": {"Vzz_1e21_V_per_m2": -4.99, "asymmetry": 0.16}, "O1": {"Vzz_1e21_V_per_m2": 7.94, "asymmetry": 0.64, "Vzz_axis": "towards a neighbouring P", "isotope": "17O", "quadrupole_coupling_size_MHz": 4.92, "highest_NQR_line_MHz": 1.38}, "O2": {"Vzz_1e21_V_per_m2": 11.2, "asymmetry": 0.79, "Vzz_axis": "at 34° to the line to its nearest atom, an H", "isotope": "17O", "quadrupole_coupling_size_MHz": 6.96, "highest_NQR_line_MHz": 1.91}}}, "ground_state": {"method": "r²SCAN+rVV10", "program": "dft", "energy_above_hull_meV_per_atom": 32, "magnetic_order": "none"}, "notes_on_the_results": {"notes": ["By Löwdin's projections, O1's p orbital along the axis of Vzz holds 1.55 electrons, and the two across it 1.77 each on average; O2's p orbital along the axis of Vzz holds 1.46 electrons, and the two across it 1.80 each on average. These counts move charge from anions to cations, so they compare only between sites with like neighbours, and to about 0.03 electron. In our tests such counts followed large changes of a gradient, but not always those of about 10%.", "Where the asymmetry is near 1, Vzz's sign and axis say little.", "The remaining notes are on the crystal's structure and ground state.", "Its volume ends 7% smaller and its cell's a ends 6% shorter than in the measured structure from which it began. The calculation leaves out thermal and zero-point expansion."]}, "run_times": {"this_property": ["r²SCAN+rVV10 single point with electric field gradients (46 atoms, 96 k-points): 12 s on 16 vCPUs (AMD EPYC).", "r²SCAN+rVV10 single point (46 atoms, 96 k-points): 16 s on 16 vCPUs (AMD EPYC).", "Together these used 7.5 vCPU-minutes."]}}